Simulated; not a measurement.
{"formula": "GaTaO4", "space_group": "P2/c", "property": "pair of antisites", "of": {"defect": "Ga and Ta on each other's sites", "charge": 0}, "method": {"name": "r²SCAN supercell, relaxed in a fixed cell", "program": "dft", "known_error": "It wasn't checked against measurement; in seven tests a larger cell changed it by up to 0.34 eV, and may change it by more where the two atoms aren't neighbours or leave their sites."}, "notes": ["Two nearby atoms of unlike elements, from among Ga and Ta, were exchanged in a supercell of 96 atoms that repeats every 10.7 Å, and all atoms were relaxed in the fixed cell.", "Only the neutral defect was calculated, though in a crystal with a gap a charged one may cost less.", "The values leave out spin–orbit coupling.", "The remaining notes are on the crystal's structure and ground state.", "In a wide-gap oxide of Ti, V, Nb, Ta, Mo or W, the gap in r²SCAN is typically 0 to 15% below the measured edge of absorption, by our tests."], "values": {"energy_to_exchange_two_nearby_atoms_eV": 1.0}, "structure": {"cell": {"a": 4.595, "b": 5.574, "c": 4.966, "beta": 90.53}, "sites": [["Ga", "2e", 0, 0.1617, 0.25], ["Ta", "2f", 0.5, 0.6797, 0.25], ["O", "4g", 0.229, 0.1139, 0.9207], ["O", "4g", 0.2718, 0.386, 0.4194]], "relaxed_in": "r²SCAN", "starting_structure": "a calculated one from the Materials Cloud three-dimensional crystals database, as copied in the data set Massive Atomic Diversity"}, "ground_state": {"method": "r²SCAN", "program": "dft", "energy_above_hull_meV_per_atom": 0, "magnetic_order": "none"}, "notes_on_the_results": {"notes": ["The cheapest pair is Ga–Ta (3.51 Å), whose exchange takes 1.00 eV.", "The mean distance to the atoms that were nearest to each site goes from 1.99 to 1.99 Å with Ta on Ga's site (6 O, which end at 1.89 to 2.09 Å) and from 2.00 to 2.01 Å with Ga on Ta's site (6 O, which end at 1.89 to 2.19 Å).", "The crystal's gap in r²SCAN is 4.09 eV, and the swap leaves no level deep in it, and no free electrons or holes. Its filled levels lie up to about 0.2 eV above the valence band.", "A learned potential (PET-OMat) gave DFT its first guesses, and found no other low minimum by pushing the atoms around this pair, leaving aside any in which it goes back. Also relaxed: Ga–Ta (3.48 Å), 0.14 eV higher; Ga–Ta (3.53 Å), 0.21 eV higher; Ga–Ta (3.69 Å), 0.23 eV higher."]}, "run_times": {"this_property": ["The learned potential PET-OMat, relaxations of a supercell with an antisite pair (96 atoms, 4 defect positions): 89 s on 16 vCPUs (AMD EPYC).", "r²SCAN relaxation in a fixed cell, 5 runs (96 atoms, 9 k-points): from 3.6 min (4 steps) to 4.7 min (6 steps) on 16 vCPUs (AMD EPYC), summing to 20 min.", "r²SCAN single point, 10 runs (96 atoms): from 70 s (16 k-points) to 3.5 min (9 k-points, spin-polarised) on 16 vCPUs (AMD EPYC), summing to 26 min.", "r²SCAN single point, 2 runs (12 atoms): 9 s (72 k-points) and 13 s (128 k-points) on 4 vCPUs (AMD EPYC).", "Together these used 13 vCPU-hours.", "Its runs, timed or not, include those on the perfect crystal."]}}